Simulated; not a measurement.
{"formula": "LiGaO2", "space_group": "Pna2_1", "property": "Seebeck coefficient against doping and temperature", "of": {"carriers": "holes"}, "method": {"name": "Boltzmann equation at a constant relaxation time, on HSE06's bands with spin–orbit coupling, as our own script fitted them to its levels and r²SCAN's", "program": "Our DFT code and BoltzTraP2 26.3.1", "known_error": "In our only tests with gaps over 1 eV in r²SCAN, on three oxides and TiCoSb, whose gaps reach 2.2 eV, it fell short of all 14 measured coefficients, typically by a third."}, "notes": ["BoltzTraP2 interpolated the bands from 118 k-points that symmetry leaves distinct, and misses further points near the edges by about 1 meV.", "Each mass is that of one parabolic band with as many holes and the same conductivity or Seebeck coefficient.", "The values without an axis are for grains of all orientations side by side.", "While one sign of carrier conducts, the coefficient depends on how the relaxation time changes with energy, and not on its length. The second set of values has scattering in proportion to the density of states, which in doped crystals missed measurements by more, nearly always falling short, and sometimes had the wrong sign.", "Doping only moves the Fermi level in the static crystal's bands, which is crude at 10²¹ per cm³. Phonon drag and polarons are left out, and whether the crystal can be so doped or so heated isn't calculated.", "The remaining notes are on the crystal's structure and ground state.", "The gap in r²SCAN is typically 20 to 30% too narrow, by our tests."], "caution": "Some of these results are doubtful; see the notes after them.", "values": {"net_doping_per_cm3": [1e+18, 1e+19, 1e+20, 1e+21], "seebeck_coefficient_microvolt_per_K": {"300 K": [596, 399, 216, 106], "600 K": [736, 538, 344, 177], "900 K": [805, 607, 410, 224]}, "seebeck_coefficient_with_scattering_by_density_of_states_microvolt_per_K": {"300 K": [516, 319, 135, 24], "600 K": [629, 431, 238, 81], "900 K": [704, 506, 310, 132]}, "seebeck_coefficient_by_axis_microvolt_per_K": {"a": {"300 K": [638, 442, 259, 133], "600 K": [779, 581, 385, 204], "900 K": [834, 636, 438, 245]}, "b": {"300 K": [629, 432, 249, 122], "600 K": [756, 558, 362, 180], "900 K": [811, 612, 415, 223]}, "c": {"300 K": [578, 381, 196, 85], "600 K": [711, 513, 320, 161], "900 K": [788, 590, 394, 212]}}, "conductivity_over_relaxation_time_1e18_per_ohm_m_s": {"300 K": [0.016, 0.16, 1.5, 11], "600 K": [0.011, 0.11, 1.1, 9.7], "900 K": [0.0089, 0.088, 0.88, 8.0]}, "conductivity_over_relaxation_time_by_axis_1e18_per_ohm_m_s": {"a": {"300 K": [0.0073, 0.073, 0.74, 8.1], "600 K": [0.0077, 0.077, 0.78, 7.9], "900 K": [0.0071, 0.071, 0.71, 7.0]}, "b": {"300 K": [0.0078, 0.078, 0.78, 8.0], "600 K": [0.0073, 0.073, 0.72, 6.9], "900 K": [0.006, 0.06, 0.59, 5.6]}, "c": {"300 K": [0.032, 0.32, 2.8, 17], "600 K": [0.019, 0.19, 1.8, 14], "900 K": [0.013, 0.13, 1.3, 12]}}, "fermi_level_below_the_valence_band_top_eV": {"300 K": [-0.11, -0.05, 0.01, 0.12], "600 K": [-0.3, -0.18, -0.06, 0.08], "900 K": [-0.53, -0.35, -0.17, 0.03]}, "conductivity_mass_in_electron_masses": {"300 K": [1.8, 1.8, 1.9, 2.6], "600 K": [2.5, 2.5, 2.5, 2.9], "900 K": [3.2, 3.2, 3.2, 3.5]}, "seebeck_mass_in_electron_masses": {"300 K": [2.2, 2.2, 2.4, 3.9], "600 K": [3.3, 3.3, 3.4, 3.9], "900 K": [3.7, 3.7, 3.8, 3.9]}, "highest_power_factor_over_relaxation_time_1e10_W_per_m_K2_s": {"300 K": 12, "600 K": 30, "900 K": 40}, "doping_at_that_power_factor_per_cm3": {"300 K": 1e+21, "600 K": 1e+21, "900 K": 1e+21}, "seebeck_coefficient_at_that_power_factor_microvolt_per_K": {"300 K": 106, "600 K": 177, "900 K": 224}, "gap_of_these_bands_eV": 5.09}, "structure": {"cell": {"a": 5.395, "b": 6.351, "c": 5.008}, "sites": [["Li", "4a", 0.0821, 0.1244, 0], ["Ga", "4a", 0.0827, 0.6261, -0.0043], ["O", "4a", 0.0699, 0.6133, 0.6259], ["O", "4a", 0.0912, 0.1375, 0.6052]], "relaxed_in": "r²SCAN", "starting_structure": "a measured one from the Crystallography Open Database"}, "ground_state": {"method": "r²SCAN", "program": "our DFT code", "energy_above_hull_meV_per_atom": 0, "magnetic_order": "none"}, "notes_on_the_results": {"notes": ["The bands are r²SCAN's, corrected by a fit to HSE06's own levels at 41 k-points. Near the edges the fit misses a point that is left out of it by about 1 meV, on average.", "The bands have a gap of 5.09 eV, against a gap of 3.97 eV in r²SCAN with spin–orbit coupling.", "Within 0.3 eV of their top, the valence bands have maxima at Γ (one valley), at Γ (one valley, 0.09 eV lower) and at Γ (one valley, 0.12 eV lower).", "The highest power factor is sought among the dopings of 10¹⁷ to 10²¹ per cm³ that give the coefficient the carriers' own sign, and leave the Fermi level within 0.5 eV of the gap. At 300, 600 and 900 K it is still rising at one of those limits.", "The remaining notes are on the crystal's structure and ground state.", "Only estimates put some other structures of this formula higher, so one may still be lower. They rest partly on a stored DFT result in ABINIT's r²SCAN, shifted by a fit to the scale of our DFT code's r²SCAN, and partly on a structure that a learned potential relaxed, and DFT didn't."]}, "run_times": {"this_property": ["Our DFT code, r²SCAN+SOC single point with band energies, 4 runs (16 atoms, 54 k-points): from 10 s (bands at 10 k-points) to 30 s (bands at 59 k-points) on 16 vCPUs (AMD EPYC), summing to 74 s.", "Gaussian-process model of a hybrid's correction to the bands, 3 runs: 1 to 2 s each on 4 vCPUs (AMD EPYC), summing to 4 s.", "Our DFT code, HSE06+SOC single point with band energies, 2 runs (16 atoms, 24 k-points, light settings): 99 s (bands at 13 k-points) and 1.9 min (bands at 18 k-points) on 16 vCPUs (AMD EPYC).", "BoltzTraP2, band interpolation and Boltzmann transport (16 atoms, 22 bands, 118 irreducible k-points): 6 s on 4 vCPUs (AMD EPYC).", "BoltzTraP2, band interpolation and search for valleys (16 atoms, 22 bands, 118 irreducible k-points): 2 s on 4 vCPUs (AMD EPYC).", "Together these used 77 vCPU-minutes."]}}